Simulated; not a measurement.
{"series": "Loss of Br from RhBrₙ as a radical, in the gas", "what_changes": "the number of ligands, n", "about": "These values are gathered from the members' own records, and the series may have further members that aren't given here. A pair of members is compared in the methods that have both. The methods disagree on it if two put it in opposite orders, each by more than any stated margin, and it's otherwise too close to tell if one is within that margin. Signs are counted likewise. A percentage is null where the mean size is within the margin. Agreement between methods doesn't show that they're right.", "quantities": [{"quantity": "the reaction's enthalpy at 298 K, in kJ/mol", "methods_and_checks": ["Single points, in Gaussian bases, on PBE0-D3(BJ) structures, with shared vibrational and spin–orbit terms. CCSD(T) is in a triple-zeta basis, with MP2's correction to quadruple zeta. A member may never have been made. The check that follows covers only the members that are marked as within it. On 30 measured transition metals' bond enthalpies (nearly all to F, Cl or methyl, and none of them to Zr or Hf), ωB97M-V is off by a mean of 18 kJ/mol (4.8%), and passes the marks that were set beforehand."], "members": [{"member": "RhBr3", "note": "ωB97M-V's reaction energy is 30 kJ/mol below CCSD(T)'s 203 (both electronic), so the main value is unsure. The methods disagree on the spin of RhBr3: the triplet is lower in PBE0-D3(BJ) and r²SCAN-D4. Every value is for the singlet. The methods disagree on the spin of RhBr3: the quintet is lower in r²SCAN-D4. Every value is for the singlet. The DFT code warned of RhBr2 in CCSD(T) (reference not lowest), so that method's value is less sure.", "ωB97M-V": 154.8, "PBE0-D3(BJ)": 172.5, "r²SCAN-D4": 201.5, "ωB97M(2)": 194.0, "CCSD(T)": 184.7}, {"member": "RhBr2", "note": "RhBr has a degenerate ground state, whose spin–orbit lowering (about 14 kJ/mol to first order) is treated only roughly, and may be missed in part or wholly. Every method shares that error. The DFT code warned of RhBr2 in CCSD(T) (reference not lowest), so that method's value is less sure. Its own record has more doubts.", "ωB97M-V": 231.5, "PBE0-D3(BJ)": 258.5, "r²SCAN-D4": 283.8, "ωB97M(2)": 253.6, "CCSD(T)": 251.4}, {"member": "RhBr", "note": "ωB97M-V's reaction energy is 32 kJ/mol below CCSD(T)'s 356 (both electronic), so the main value is unsure. RhBr has a degenerate ground state, whose spin–orbit lowering (about 14 kJ/mol to first order) is treated only roughly, and may be missed in part or wholly. Every method shares that error. In ωB97M-V, Rh is a mixture of spins (⟨S²⟩ is 0.85, against 0.75 for a pure doublet), and its energy isn't corrected for that. Rh has a degenerate ground state, whose spin–orbit lowering (about 13 kJ/mol to first order) is treated only roughly, and may be missed in part or wholly. Every method shares that error. The methods disagree on the spin of Rh: the quartet is lower in PBE0-D3(BJ) and r²SCAN-D4 and ωB97M(2). Every value is for the doublet. The DFT code warned of Rh in CCSD(T) (excited root, other roots), so that method's value is less sure. Its own record has more doubts.", "ωB97M-V": 310.0, "PBE0-D3(BJ)": 331.2, "r²SCAN-D4": 345.4, "ωB97M(2)": 330.9, "CCSD(T)": 342.4}], "agreement": {"margin": 4.0, "all methods": {"on_each_member's_sign": {"agree": 3, "disagree": 0}, "on_each_pair's_order": {"agree": 3, "disagree": 0}}, "PBE0-D3(BJ) against ωB97M-V": {"on_each_member's_sign": {"agree": 3, "disagree": 0}, "on_each_pair's_order": {"agree": 3, "disagree": 0}, "mean_difference": 22.0, "mean_absolute_difference_as_percent_of_the_mean_size": 9.5, "mean_absolute_difference_in_changes_between_members_as_percent_of_their_mean_size": 6.0}, "r²SCAN-D4 against ωB97M-V": {"on_each_member's_sign": {"agree": 3, "disagree": 0}, "on_each_pair's_order": {"agree": 3, "disagree": 0}, "mean_difference": 44.8, "mean_absolute_difference_as_percent_of_the_mean_size": 19.3, "mean_absolute_difference_in_changes_between_members_as_percent_of_their_mean_size": 10.9}, "ωB97M(2) against ωB97M-V": {"on_each_member's_sign": {"agree": 3, "disagree": 0}, "on_each_pair's_order": {"agree": 3, "disagree": 0}, "mean_difference": 27.4, "mean_absolute_difference_as_percent_of_the_mean_size": 11.8, "mean_absolute_difference_in_changes_between_members_as_percent_of_their_mean_size": 11.8}, "CCSD(T) against ωB97M-V": {"on_each_member's_sign": {"agree": 3, "disagree": 0}, "on_each_pair's_order": {"agree": 3, "disagree": 0}, "mean_difference": 27.4, "mean_absolute_difference_as_percent_of_the_mean_size": 11.8, "mean_absolute_difference_in_changes_between_members_as_percent_of_their_mean_size": 8.1}}}, {"quantity": "the length of the bond that breaks, in Å", "methods_and_checks": ["Relaxed in PBE0-D3(BJ), in the DFT code. On 33 measured gas-phase bond lengths, PBE0-D3(BJ) is off by a mean of 0.009 Å (0.5%), and passes the marks that were set beforehand."], "members": [{"member": "RhBr3", "PBE0-D3(BJ)": 2.287}, {"member": "RhBr2", "PBE0-D3(BJ)": 2.334}, {"member": "RhBr", "PBE0-D3(BJ)": 2.385}]}]}